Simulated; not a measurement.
{"formula": "HfTi5Fe6", "space_group": "Cmmm", "property": "Mössbauer parameters", "of": {"nucleus": "57Fe"}, "method": {"name": "r²SCAN", "program": "dft", "known_error": "In our tests its isomer shifts missed 37 measured ones by 0.07 mm/s on average, and its splittings were typically a quarter off, but far more in FeSi, FeP and FeSe and where d orbitals are nearly degenerate."}, "notes": ["The parameters are for atoms at rest. Velocities are for the γ ray of 14.41 keV. The splitting has the sign of eQVzz, for the excited level's tabulated quadrupole moment Q of +160 mb (Stone, IAEA, INDC(NDS)-0833, 2021). A site's number counts its element's sites in the structure's order.", "The isomer shift is against α-iron, at room temperature, from the density at the nucleus by a straight line that is fitted to the measured shifts of 37 sites.", "Spin–orbit coupling is left out, which can move the gradients at and beside Hf. In our tests it moved some heavy elements' by next to nothing, and Bi's in Bi₂Se₃ by over half.", "The remaining notes are on the crystal's structure and ground state.", "r²SCAN puts the magnetic metals Cr, Fe and Co too low in energy beside many of their compounds, so one that has been made can seem unstable, most of all where that element is among its competing phases."], "caution": "Some of these results are doubtful; see the notes after them.", "values": {"sites": {"Fe1": {"isomer_shift_mm_per_s": -0.25, "quadrupole_splitting_mm_per_s": -0.09, "Vzz_1e21_V_per_m2": -0.53, "asymmetry": 0.59, "Vzz_axis": "along c"}, "Fe2": {"isomer_shift_mm_per_s": -0.25, "quadrupole_splitting_mm_per_s": 0.06, "Vzz_1e21_V_per_m2": 0.34, "asymmetry": 0.41, "Vzz_axis": "at 30° to its shortest bond (to Ti)"}}, "mean_isomer_shift_mm_per_s": -0.25}, "structure": {"cell": {"a": 4.202, "b": 12.609, "c": 5.943}, "sites": [["Hf", "2a", 0, 0, 0], ["Ti", "2d", 0, 0, 0.5], ["Ti", "4i", 0, 0.3307, 0], ["Ti", "4j", 0, 0.3331, 0.5], ["Fe", "4l", 0, 0.5, 0.2577], ["Fe", "8n", 0, 0.1694, 0.2537]], "relaxed_in": "r²SCAN", "starting_structure": "a calculated one from the Alexandria database"}, "ground_state": {"method": "r²SCAN", "program": "dft", "energy_above_hull_meV_per_atom": 33, "magnetic_order": "none"}, "notes_on_the_results": {"notes": ["At Fe1, a coarser mesh of k-points changes the quadrupole splitting by 0.01 mm/s.", "At Fe2, a coarser mesh of k-points changes the quadrupole splitting by 0.01 mm/s.", "By Löwdin's projections, Fe1's d orbitals hold 6.99 electrons, and dxy + dx²−y² − (dxz + dyz)/2 − dz² is −0.01, with z along the axis of Vzz; Fe2's d orbitals hold 6.99 electrons, and dxy + dx²−y² − (dxz + dyz)/2 − dz² is −0.01, with z along the axis of Vzz. These counts move charge from anions to cations, so they compare only between sites with like neighbours, and to about 0.03 electron. A positive imbalance makes Vzz more positive, but uneven p orbitals, which aren't counted, often outweigh it."]}, "run_times": {"this_property": ["r²SCAN single point with electric field gradients (12 atoms, 1,200 k-points): 27 s on 16 vCPUs (AMD EPYC).", "r²SCAN single point with electric field gradients (12 atoms, 540 k-points): 49 s on 4 vCPUs (AMD EPYC).", "r²SCAN single point (12 atoms, 540 k-points): 60 s on 4 vCPUs (AMD EPYC).", "Together these used 14 vCPU-minutes."]}}